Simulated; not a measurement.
{"formula": "Mg2Ag3Zn2", "space_group": "C2/m", "property": "optical response and colour of a metal", "method": {"name": "r²SCAN", "program": "dft", "known_error": "In our tests on 21 metals, its reflectance near 633 nm missed the measured one by 4 percentage points in the median, but by 19 to 28 in copper, TiN and AuAl₂, and in an earlier test by 38 in VN."}, "notes": ["The spectrum is that of independent particles, without local fields or spin–orbit coupling. The free electrons' damping isn't calculated, but taken as 0.1 eV. The transitions between bands are smeared by 0.1 eV, and their lifetimes, which would smooth peaks and dips, are left out.", "A reflectance is a flat surface's at normal incidence, and the colour is that of its mirror reflection in daylight. They and ε are means over polarisations. The film is free-standing and has that mean ε, and the sunlight is AM1.5G. The sphere is far smaller than the wavelength, and a value for a range is a mean over photon energy. The dip is the lowest clear local minimum from 390 to 750 nm, and its place is only rough.", "r²SCAN puts the filled d bands of Ag too high, so any transitions from them begin too low, in a true metal by some tenths of an eV.", "The lowest plasmon is taken as the first energy at which ε₁ rises through zero with an ε₂ under 2, or under 5 if that zero is sharp. The strongest peak of energy loss can lie far higher. Over 8 eV ε₁ often grazes zero, so the plasmon can be many eV wide, and another zero could have counted. Its energy hasn't been tested against measurement."], "caution": "The crystal's structure or ground state is in some doubt; see the notes after the results.", "structure": {"cell": {"a": 9.617, "b": 4.494, "c": 5.446, "beta": 86.86}, "sites": [["Mg", "4i", 0.4134, 0, 0.2766], ["Ag", "2a", 0, 0, 0], ["Ag", "4i", 0.2865, 0, 0.8196], ["Zn", "4i", 0.1271, 0, 0.4156]], "relaxed_in": "r²SCAN", "starting_structure": "a calculated one from the Alexandria database"}, "values": {"unscreened_plasma_energy_of_free_electrons_eV": 7.3, "least_unscreened_plasma_energy_over_polarisations_eV": 6.38, "polarisation_of_plasmon_and_onset": "in the direction in which the crystal conducts best", "lowest_plasmon_eV": 10.16, "interband_onset_eV": null, "reflectance_percent": {"450 nm": 72, "550 nm": 67, "633 nm": 65, "650 nm": 65}, "permittivity_at_633_nm": {"ε1": -10, "ε2": 20}, "dip_in_reflectance": {"wavelength_nm": 640, "reflectance_percent": 65}, "interband_ε2": {"0.5 eV": 75, "0.75 eV": 54, "1 eV": 26, "1.25 eV": 14, "1.5 eV": 13, "2 eV": 19, "3 eV": 10, "5 eV": 2.3}, "plasmonic_quality_−ε1/ε2_at_633_nm": 0.53, "colour_CIELAB": {"L*": 86, "a*": -1, "b*": -4, "C*": 4}, "sunlight_absorbed_by_an_opaque_piece_percent": 23, "daylight_through_a_10_nm_film_percent": 20, "width_of_hyperbolic_range_eV": 0.0, "absorption_of_a_small_sphere_in_water_um2_per_um3": {"400 to 700 nm": 13, "700 to 1350 nm": 3.6}, "mean_interband_ε2_from_800_to_2500_nm": 33}, "ground_state": {"method": "r²SCAN", "program": "dft", "energy_above_hull_meV_per_atom": 40, "magnetic_order": "none"}, "notes_on_the_results": {"notes": ["The free electrons' plasma energy is 7.30 eV (7.9 along b, 7.5 at 29° from a and 6.4 at 32° from c). The plasmon is given for light polarised in the direction in which the crystal conducts best. With the transitions between bands, the lowest plasmon lies at 10.16 eV, where that polarisation's ε₁ rises through zero and ε₂, with the free electrons' part, is 1.5.", "Up to 8 eV, the mean ε₂ of the transitions between bands has a local peak of 19 at 2.2 eV. For light polarised in the direction in which the crystal conducts best, the ε₂ of the transitions between bands is already over 1 at 0.3 eV, the lowest energy that is looked at, so no onset is given. A clear window, in which it stays under 1 just above the plasmon, is looked for only where the plasmon lies under 5 eV.", "At 633 nm, depending on the polarisation, the reflectance runs from 62 to 70%, a contrast of 8 points.", "Between 0.5 and 5 eV, a small sphere of it in water absorbs with its most prominent peak at 4.99 eV, where its cross-section for each volume is 217 μm² per μm³ and ε is −3.0 + 2.2i for the polarisation that absorbs most. The sphere's plasmon needs ε₁ near −3.5 and a small ε₂.", "The remaining notes are on the crystal's structure and ground state.", "The crystal's relaxation moved far from the starting structure."]}, "run_times": {"this_property": ["r²SCAN single point with independent-particle optics (7 atoms, 512 k-points, 256-point k-mesh for the optics, 88 bands, k·p interpolation between the k-points): 1.9 min on 4 vCPUs (Intel Xeon)."]}}